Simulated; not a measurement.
{"material": "amorphous Sc₀.₈B₀.₂O₁.₅ on InGaAs₂", "family": "amorphous insulators on silicon, germanium and other cubic channels", "design": {"channel": "InGaAs2", "host": "Sc", "guest": "B", "share": 0.2, "nitrogen": 0}, "what": "one periodic stack of amorphous Sc₀.₈B₀.₂O₁.₅ and InGaAs₂(001), with two interfaces", "formula": "Ga24In24Sc48As40B12O102", "method": "A stack is periodic, with two abrupt interfaces on InGaAs₂(001), and has no native oxide, interlayer, hydrogen or fixed charge. Both of the channel's faces end in Ga and In. The insulator has just enough extra anions to take the electrons of the faces' cut bonds. The channel is an unstrained, ordered cell of eight atoms, and not a random alloy. The insulator was melted and quenched between the faces by the learned potential PET-MAD, with every mass set to 25 u, under restraints that keep the channel whole, its back bonds free of anions, the anions apart and the film unpolarised. Then r²SCAN relaxed it for up to about eight steps at one k-point, with the channel's inner planes held, and lined up the two sides by the potentials at their atoms. The insulator's edges are medians over 6 cells of the glass alone, which PET-MAD quenched and r²SCAN relaxed. They are from PBE0 with 1/ε∞ of exact exchange, in one snapshot of PET-MAD's zero-point and 300 K vibrations. The channel's edges are HSE06's at r²SCAN's lattice, with the valence edge raised as spin–orbit coupling raises r²SCAN's. The code is our DFT code, but for the channel's lattice and spin–orbit shift and the glass's ε∞, which are VASP's.", "check_against_measurements": {"summary": "This method failed its check, against internal photoemission from one group on 12 channels and photoemission from seven groups on silicon. Between channels, a change in the insulator's conduction edge over the channel's valence edge was 0.68 eV off (root mean square), where 0.5 was allowed and predicting no change gives 0.70. A change of insulator was 0.69 eV off for electrons, against 0.64, and 0.87 for holes, against 0.92. Without silica, both were about twice as far off as predicting no change. Against internal photoemission, the conduction edges of insulators other than silica lay 0.5 eV too low on silicon, on average, and 0.5 eV too high on germanium. Barriers for holes were 0.7 eV too high on average, and Al₂O₃'s and HfO₂'s on silicon 0.9 to 2.3 eV too high. Nine of the alloy channels weren't compared, SiGe among them. The channel's gap, which the barrier for electrons subtracts, is unchecked, as are the density, the permittivity and the bonds.", "properties": {}}, "caveats": ["The potential feels no long-range field, and it sets where the ions near the interface end up, and so the interface's dipole. Melting eight pairs again in r²SCAN moved their mean barriers by up to 0.7 eV, and the standard errors leave that out.", "A stack has a gap if r²SCAN gives it over 0.3 eV at its one k-point. The others are averaged in, and the mean is unsound if they are the majority.", "By our own rule, a cell is partly crystallised if its cations' strongest Bragg peak is over half a perfect crystal's. Glassy ones have 0.15 to 0.4 of it, and some lie between.", "The hybrid's gaps of these glasses can miss those of real films by about 2 eV either way. Silica's is 9.9 eV against a measured 8.9 (Afanas'ev and Stesmans, 2000)."], "this_stack": {"electron_barrier_ev": 2.907, "hole_barrier_ev": 3.001, "r2scan_gap_at_one_k_point_ev": 1.516}, "mean_of_all_stacks": {"electron_barrier_ev": 3.041, "hole_barrier_ev": 2.868, "percent_with_a_gap": 100.0}, "partly_crystallised": false, "strongest_bragg_peak_of_the_cations": 0.148, "mean_atom_of_the_channel_faces": {"bonds_to_insulator_anions": 2.062, "bonds_to_insulator_cations": 0.125, "bonds_along_the_face": 0.0, "share_with_under_four_bonds": 0.0}, "largest_force_left_ev_angstrom": 0.109, "quench_ps": 13.8, "structure_from_learned_potential": {"lattice_angstrom": [[11.782, 0.0, 0.0], [0.0, 11.782, 0.0], [0.0, 0.0, 33.612]], "sites_fractional": [["Ga", 0.9796, 0.9932, 0.4404], ["In", 0.2844, 0.2913, 0.4403], ["Ga", 0.0268, 0.5356, 0.4426], ["In", 0.2366, 0.7462, 0.4287], ["Ga", 0.5146, 0.0216, 0.4355], ["In", 0.7226, 0.235, 0.4402], ["Ga", 0.5037, 0.4926, 0.4332], ["In", 0.7616, 0.7652, 0.4383], ["As", 0.119, 0.3845, 0.3985], ["As", 0.3871, 0.1389, 0.3947], ["As", 0.11, 0.889, 0.3924], ["As", 0.3924, 0.6289, 0.3937], ["As", 0.6232, 0.3748, 0.3907], ["As", 0.8854, 0.1365, 0.3986], ["As", 0.6131, 0.8753, 0.3955], ["As", 0.8906, 0.6296, 0.3962], ["Ga", 0.0056, 0.2559, 0.3527], ["In", 0.2545, 0.0074, 0.3507], ["Ga", 0.0009, 0.7545, 0.3503], ["In", 0.2513, 0.5013, 0.3508], ["Ga", 0.5021, 0.2529, 0.3486], ["In", 0.7539, 0.0042, 0.3523], ["Ga", 0.5043, 0.7524, 0.3497], ["In", 0.759, 0.5061, 0.3503], ["As", 0.1151, 0.125, 0.3067], ["As", 0.385, 0.375, 0.3067], ["As", 0.1151, 0.625, 0.3067], ["As", 0.385, 0.875, 0.3067], ["As", 0.6151, 0.125, 0.3067], ["As", 0.885, 0.375, 0.3067], ["As", 0.6151, 0.625, 0.3067], ["As", 0.885, 0.875, 0.3067], ["Ga", 0.0, 0.0, 0.2629], ["In", 0.25, 0.25, 0.2629], ["Ga", 0.0, 0.5, 0.2629], ["In", 0.25, 0.75, 0.2629], ["Ga", 0.5, 0.0, 0.2629], ["In", 0.75, 0.25, 0.2629], ["Ga", 0.5, 0.5, 0.2629], ["In", 0.75, 0.75, 0.2629], ["As", 0.1151, 0.375, 0.2191], ["As", 0.385, 0.125, 0.2191], ["As", 0.1151, 0.875, 0.2191], ["As", 0.385, 0.625, 0.2191], ["As", 0.6151, 0.375, 0.2191], ["As", 0.885, 0.125, 0.2191], ["As", 0.6151, 0.875, 0.2191], ["As", 0.885, 0.625, 0.2191], ["Ga", 0.0, 0.25, 0.1753], ["In", 0.25, 0.0, 0.1753], ["Ga", 0.0, 0.75, 0.1753], ["In", 0.25, 0.5, 0.1753], ["Ga", 0.5, 0.25, 0.1753], ["In", 0.75, 0.0, 0.1753], ["Ga", 0.5, 0.75, 0.1753], ["In", 0.75, 0.5, 0.1753], ["As", 0.1151, 0.125, 0.1314], ["As", 0.385, 0.375, 0.1314], ["As", 0.1151, 0.625, 0.1314], ["As", 0.385, 0.875, 0.1314], ["As", 0.6151, 0.125, 0.1314], ["As", 0.885, 0.375, 0.1314], ["As", 0.6151, 0.625, 0.1314], ["As", 0.885, 0.875, 0.1314], ["Ga", 0.0041, 0.9985, 0.0856], ["In", 0.2547, 0.245, 0.0867], ["Ga", 0.9973, 0.5043, 0.0899], ["In", 0.2462, 0.7607, 0.0834], ["Ga", 0.5021, 0.991, 0.0838], ["In", 0.7462, 0.25, 0.0873], ["Ga", 0.5017, 0.502, 0.0879], ["In", 0.7507, 0.7496, 0.085], ["As", 0.1048, 0.3734, 0.0498], ["As", 0.3917, 0.125, 0.0378], ["As", 0.1259, 0.8965, 0.0347], ["As", 0.3993, 0.6331, 0.0433], ["As", 0.6195, 0.3824, 0.0419], ["As", 0.878, 0.1215, 0.0449], ["As", 0.6144, 0.8657, 0.0358], ["As", 0.9046, 0.6354, 0.043], ["Ga", 0.9907, 0.2527, 0.004], ["In", 0.2207, 0.0944, 0.9867], ["Ga", 0.9976, 0.7777, 0.9923], ["In", 0.2558, 0.4932, 0.0149], ["Ga", 0.477, 0.2858, 0.9999], ["In", 0.7815, 0.9696, 0.9992], ["Ga", 0.5341, 0.711, 0.9894], ["In", 0.7722, 0.5046, 0.003], ["Sc", 0.4726, 0.9468, 0.7184], ["Sc", 0.1697, 0.6018, 0.7438], ["Sc", 0.5568, 0.9572, 0.6154], ["Sc", 0.9305, 0.8829, 0.5159], ["B", 0.6902, 0.6198, 0.7803], ["O", 0.728, 0.1491, 0.5556], ["O", 0.0148, 0.3177, 0.6415], ["O", 0.652, 0.7295, 0.7748], ["O", 0.34, 0.0477, 0.7049], ["Sc", 0.9102, 0.5569, 0.7151], ["O", 0.0071, 0.7309, 0.5321], ["O", 0.2763, 0.515, 0.7892], ["O", 0.2686, 0.0384, 0.546], ["Sc", 0.0071, 0.778, 0.5938], ["B", 0.1882, 0.1347, 0.9053], ["O", 0.4565, 0.7327, 0.9435], ["O", 0.8365, 0.7222, 0.7008], ["O", 0.521, 0.1921, 0.6449], ["Sc", 0.7609, 0.9881, 0.6729], ["Sc", 0.7163, 0.5699, 0.9189], ["O", 0.4909, 0.699, 0.6782], ["O", 0.5572, 0.9596, 0.5551], ["B", 0.2275, 0.4149, 0.7778], ["O", 0.0856, 0.635, 0.61], ["O", 0.0709, 0.9794, 0.7006], ["Sc", 0.586, 0.0947, 0.5187], ["O", 0.2744, 0.591, 0.6951], ["Sc", 0.1818, 0.6938, 0.5187], ["O", 0.018, 0.5366, 0.7641], ["B", 0.6826, 0.5737, 0.4976], ["O", 0.7495, 0.0577, 0.9439], ["Sc", 0.3677, 0.1239, 0.649], ["B", 0.5384, 0.3957, 0.9283], ["O", 0.7794, 0.8868, 0.5344], ["Sc", 0.1586, 0.8305, 0.9107], ["O", 0.6208, 0.5633, 0.8087], ["O", 0.6559, 0.5712, 0.6423], ["O", 0.474, 0.216, 0.5318], ["O", 0.8879, 0.0531, 0.8869], ["O", 0.9723, 0.8512, 0.7481], ["Sc", 0.8161, 0.7813, 0.7583], ["Sc", 0.0044, 0.8135, 0.691], ["Sc", 0.7813, 0.7026, 0.6408], ["Sc", 0.3098, 0.3707, 0.9314], ["O", 0.6471, 0.3679, 0.5811], ["O", 0.3357, 0.3474, 0.9927], ["Sc", 0.5118, 0.6617, 0.6185], ["O", 0.5829, 0.3743, 0.7166], ["Sc", 0.8952, 0.5843, 0.5378], ["O", 0.7462, 0.5061, 0.5216], ["O", 0.2567, 0.2517, 0.6766], ["Sc", 0.2908, 0.5196, 0.577], ["O", 0.3852, 0.9735, 0.6209], ["Sc", 0.9254, 0.5548, 0.819], ["O", 0.1234, 0.837, 0.6399], ["B", 0.821, 0.0545, 0.9162], ["O", 0.1255, 0.2407, 0.5636], ["Sc", 0.2054, 0.6792, 0.6488], ["O", 0.9601, 0.3787, 0.8193], ["Sc", 0.7806, 0.3215, 0.5393], ["O", 0.6597, 0.6259, 0.9727], ["Sc", 0.638, 0.8057, 0.5454], ["Sc", 0.3523, 0.905, 0.5172], ["O", 0.7745, 0.5592, 0.8562], ["O", 0.8954, 0.1133, 0.5931], ["O", 0.934, 0.2621, 0.5207], ["O", 0.8834, 0.537, 0.653], ["Sc", 0.0071, 0.1258, 0.5444], ["O", 0.1715, 0.0167, 0.9101], ["O", 0.5855, 0.5314, 0.4799], ["O", 0.1445, 0.506, 0.5465], ["O", 0.0653, 0.6579, 0.6973], ["O", 0.1243, 0.1846, 0.8748], ["O", 0.9699, 0.4882, 0.4908], ["O", 0.6266, 0.7945, 0.6096], ["Sc", 0.9622, 0.0291, 0.7448], ["Sc", 0.9992, 0.014, 0.6351], ["O", 0.7167, 0.0445, 0.6173], ["Sc", 0.1768, 0.1128, 0.7026], ["Sc", 0.2226, 0.9428, 0.5948], ["O", 0.212, 0.2808, 0.4954], ["O", 0.0377, 0.189, 0.7331], ["Sc", 0.2262, 0.6177, 0.8356], ["O", 0.2631, 0.1925, 0.9284], ["B", 0.4483, 0.6778, 0.5327], ["O", 0.498, 0.2951, 0.9443], ["O", 0.5808, 0.0009, 0.7591], ["O", 0.7611, 0.3102, 0.657], ["O", 0.4763, 0.7778, 0.5141], ["O", 0.8833, 0.8581, 0.971], ["O", 0.7852, 0.5805, 0.7634], ["Sc", 0.4875, 0.3239, 0.6037], ["O", 0.0338, 0.95, 0.5758], ["O", 0.0753, 0.725, 0.9468], ["Sc", 0.0405, 0.0327, 0.8603], ["O", 0.3337, 0.2301, 0.6011], ["O", 0.4106, 0.4132, 0.5594], ["O", 0.006, 0.0297, 0.4936], ["O", 0.2414, 0.6898, 0.8932], ["O", 0.5332, 0.6412, 0.5587], ["Sc", 0.7581, 0.4419, 0.6207], ["O", 0.429, 0.7883, 0.7403], ["O", 0.902, 0.3558, 0.9754], ["O", 0.8931, 0.445, 0.5768], ["O", 0.0735, 0.8638, 0.8627], ["B", 0.6817, 0.0284, 0.7434], ["O", 0.4804, 0.597, 0.7381], ["O", 0.2268, 0.445, 0.8817], ["O", 0.8546, 0.6856, 0.5885], ["O", 0.2464, 0.8211, 0.483], ["O", 0.1426, 0.626, 0.4602], ["Sc", 0.2888, 0.426, 0.6802], ["O", 0.0186, 0.0074, 0.8022], ["Sc", 0.5193, 0.377, 0.5141], ["O", 0.2373, 0.8123, 0.5602], ["O", 0.4229, 0.3871, 0.4628], ["O", 0.641, 0.0887, 0.459], ["Sc", 0.0402, 0.8219, 0.8045], ["O", 0.3418, 0.6476, 0.6138], ["O", 0.7201, 0.6855, 0.4937], ["Sc", 0.5514, 0.5109, 0.6903], ["Sc", 0.0919, 0.362, 0.8589], ["B", 0.4605, 0.697, 0.7167], ["B", 0.6642, 0.5807, 0.8476], ["Sc", 0.018, 0.4815, 0.6186], ["Sc", 0.9131, 0.2626, 0.6829], ["Sc", 0.4828, 0.6836, 0.7907], ["O", 0.5913, 0.9459, 0.6762], ["Sc", 0.4232, 0.6374, 0.8988], ["O", 0.3458, 0.624, 0.5284], ["O", 0.596, 0.6233, 0.8767], ["Sc", 0.1679, 0.2631, 0.6222], ["O", 0.0626, 0.5705, 0.8537], ["O", 0.1713, 0.7192, 0.7899], ["O", 0.1582, 0.0884, 0.6369], ["O", 0.894, 0.0898, 0.677], ["O", 0.2011, 0.4412, 0.6285], ["O", 0.2211, 0.5058, 0.9555], ["Sc", 0.6304, 0.2464, 0.687], ["O", 0.9006, 0.7307, 0.8076], ["O", 0.6492, 0.4211, 0.9248], ["O", 0.7793, 0.9574, 0.7432], ["O", 0.8936, 0.8678, 0.4568], ["O", 0.1978, 0.4097, 0.7372], ["Sc", 0.0771, 0.3686, 0.52], ["O", 0.4467, 0.4391, 0.6497], ["O", 0.0135, 0.412, 0.9162], ["O", 0.91, 0.3863, 0.7218], ["O", 0.0697, 0.16, 0.9723], ["Sc", 0.2996, 0.2007, 0.5422], ["B", 0.7791, 0.1014, 0.5884], ["Sc", 0.0258, 0.3519, 0.765], ["O", 0.1768, 0.3389, 0.8023], ["O", 0.8661, 0.5257, 0.9439], ["Sc", 0.1187, 0.5666, 0.9158], ["O", 0.4515, 0.4701, 0.9163], ["O", 0.8906, 0.869, 0.645], ["O", 0.6709, 0.2968, 0.4954], ["B", 0.9298, 0.4258, 0.9437], ["O", 0.6985, 0.12, 0.7184], ["O", 0.4464, 0.0083, 0.4836], ["O", 0.3956, 0.6714, 0.8381]]}, "structure_after_r2scan": {"lattice_angstrom": [[11.782, 0.0, 0.0], [0.0, 11.782, 0.0], [0.0, 0.0, 33.612]], "sites_fractional": [["Ga", 0.9654, 0.9797, 0.4439], ["In", 0.2795, 0.2822, 0.442], ["Ga", 0.0274, 0.5221, 0.4415], ["In", 0.2345, 0.7439, 0.4286], ["Ga", 0.5148, 0.0186, 0.4339], ["In", 0.7144, 0.2303, 0.4433], ["Ga", 0.496, 0.4803, 0.4369], ["In", 0.7514, 0.751, 0.4379], ["As", 0.1196, 0.3764, 0.3977], ["As", 0.385, 0.136, 0.3946], ["As", 0.1022, 0.8852, 0.394], ["As", 0.3929, 0.6245, 0.3959], ["As", 0.617, 0.369, 0.3927], ["As", 0.8818, 0.1329, 0.4016], ["As", 0.6102, 0.8695, 0.3949], ["As", 0.8881, 0.6218, 0.3966], ["Ga", 0.002, 0.2505, 0.353], ["In", 0.2498, 0.0029, 0.3517], ["Ga", 0.9972, 0.7502, 0.3508], ["In", 0.2512, 0.5, 0.3515], ["Ga", 0.4992, 0.2505, 0.3487], ["In", 0.7526, 0.0026, 0.3533], ["Ga", 0.5004, 0.7484, 0.3496], ["In", 0.7535, 0.5005, 0.3512], ["As", 0.1151, 0.125, 0.3067], ["As", 0.385, 0.375, 0.3067], ["As", 0.1151, 0.625, 0.3067], ["As", 0.385, 0.875, 0.3067], ["As", 0.6151, 0.125, 0.3067], ["As", 0.885, 0.375, 0.3067], ["As", 0.6151, 0.625, 0.3067], ["As", 0.885, 0.875, 0.3067], ["Ga", 0.0, 0.0, 0.2629], ["In", 0.25, 0.25, 0.2629], ["Ga", 0.0, 0.5, 0.2629], ["In", 0.25, 0.75, 0.2629], ["Ga", 0.5, 0.0, 0.2629], ["In", 0.75, 0.25, 0.2629], ["Ga", 0.5, 0.5, 0.2629], ["In", 0.75, 0.75, 0.2629], ["As", 0.1151, 0.375, 0.2191], ["As", 0.385, 0.125, 0.2191], ["As", 0.1151, 0.875, 0.2191], ["As", 0.385, 0.625, 0.2191], ["As", 0.6151, 0.375, 0.2191], ["As", 0.885, 0.125, 0.2191], ["As", 0.6151, 0.875, 0.2191], ["As", 0.885, 0.625, 0.2191], ["Ga", 0.0, 0.25, 0.1753], ["In", 0.25, 0.0, 0.1753], ["Ga", 0.0, 0.75, 0.1753], ["In", 0.25, 0.5, 0.1753], ["Ga", 0.5, 0.25, 0.1753], ["In", 0.75, 0.0, 0.1753], ["Ga", 0.5, 0.75, 0.1753], ["In", 0.75, 0.5, 0.1753], ["As", 0.1151, 0.125, 0.1314], ["As", 0.385, 0.375, 0.1314], ["As", 0.1151, 0.625, 0.1314], ["As", 0.385, 0.875, 0.1314], ["As", 0.6151, 0.125, 0.1314], ["As", 0.885, 0.375, 0.1314], ["As", 0.6151, 0.625, 0.1314], ["As", 0.885, 0.875, 0.1314], ["Ga", 0.0044, 0.997, 0.0859], ["In", 0.2547, 0.2443, 0.0868], ["Ga", 0.9969, 0.504, 0.0899], ["In", 0.2471, 0.7594, 0.0836], ["Ga", 0.5022, 0.9903, 0.0843], ["In", 0.7443, 0.2518, 0.0879], ["Ga", 0.5008, 0.5016, 0.0879], ["In", 0.7498, 0.7497, 0.0848], ["As", 0.1022, 0.3707, 0.0504], ["As", 0.3866, 0.1172, 0.0389], ["As", 0.1246, 0.8922, 0.0352], ["As", 0.3971, 0.6311, 0.0432], ["As", 0.6144, 0.3791, 0.0423], ["As", 0.8744, 0.1183, 0.0471], ["As", 0.6103, 0.8638, 0.0364], ["As", 0.9003, 0.6311, 0.0431], ["Ga", 0.9866, 0.2475, 0.0065], ["In", 0.2154, 0.0817, 0.9882], ["Ga", 0.9925, 0.7708, 0.9938], ["In", 0.2538, 0.4891, 0.0152], ["Ga", 0.4712, 0.276, 0.0018], ["In", 0.7793, 0.9671, 0.0011], ["Ga", 0.531, 0.7065, 0.9894], ["In", 0.7661, 0.499, 0.0036], ["Sc", 0.4536, 0.9062, 0.7181], ["Sc", 0.157, 0.5756, 0.7467], ["Sc", 0.5369, 0.9339, 0.6139], ["Sc", 0.9116, 0.8569, 0.5186], ["B", 0.6782, 0.5827, 0.7822], ["O", 0.712, 0.132, 0.5599], ["O", 0.0002, 0.291, 0.6421], ["O", 0.6364, 0.689, 0.773], ["O", 0.3234, 0.0123, 0.7064], ["Sc", 0.9001, 0.5232, 0.7187], ["O", 0.9978, 0.7039, 0.5291], ["O", 0.2676, 0.4909, 0.7908], ["O", 0.2633, 0.0106, 0.5473], ["Sc", 0.0289, 0.7436, 0.5912], ["B", 0.18, 0.1187, 0.9071], ["O", 0.4499, 0.7224, 0.944], ["O", 0.8274, 0.6833, 0.7051], ["O", 0.5045, 0.1643, 0.6462], ["Sc", 0.7397, 0.9576, 0.6747], ["Sc", 0.7114, 0.5655, 0.9204], ["O", 0.4743, 0.6661, 0.6787], ["O", 0.532, 0.9453, 0.5514], ["B", 0.2167, 0.3904, 0.7803], ["O", 0.101, 0.5991, 0.6148], ["O", 0.0537, 0.9495, 0.7031], ["Sc", 0.5766, 0.0922, 0.5191], ["O", 0.2626, 0.5611, 0.6979], ["Sc", 0.1738, 0.6976, 0.5143], ["O", 0.0076, 0.5053, 0.7669], ["B", 0.6763, 0.5614, 0.4978], ["O", 0.746, 0.0524, 0.9456], ["Sc", 0.3532, 0.0953, 0.6521], ["B", 0.5321, 0.3884, 0.9323], ["O", 0.7617, 0.8658, 0.538], ["Sc", 0.1514, 0.8171, 0.9116], ["O", 0.6075, 0.5321, 0.8119], ["O", 0.6464, 0.5501, 0.6423], ["O", 0.4593, 0.2052, 0.5369], ["O", 0.878, 0.0388, 0.887], ["O", 0.9544, 0.8253, 0.7511], ["Sc", 0.8007, 0.7513, 0.761], ["Sc", 0.9886, 0.7843, 0.6944], ["Sc", 0.7916, 0.6611, 0.6439], ["Sc", 0.3029, 0.3583, 0.9326], ["O", 0.6194, 0.3541, 0.5813], ["O", 0.3313, 0.3411, 0.9944], ["Sc", 0.5001, 0.6341, 0.6173], ["O", 0.5978, 0.3553, 0.7154], ["Sc", 0.9116, 0.5467, 0.5395], ["O", 0.7527, 0.4994, 0.5189], ["O", 0.2414, 0.2187, 0.6787], ["Sc", 0.2512, 0.5035, 0.5816], ["O", 0.3656, 0.9449, 0.6221], ["Sc", 0.9125, 0.5267, 0.8208], ["O", 0.1026, 0.8119, 0.6434], ["B", 0.8137, 0.0441, 0.9169], ["O", 0.1101, 0.2038, 0.564], ["Sc", 0.203, 0.6619, 0.6545], ["O", 0.9492, 0.3517, 0.8223], ["Sc", 0.7618, 0.3032, 0.5421], ["O", 0.6611, 0.6286, 0.9739], ["Sc", 0.6178, 0.7866, 0.5429], ["Sc", 0.3664, 0.9038, 0.5169], ["O", 0.763, 0.5364, 0.8585], ["O", 0.8762, 0.0868, 0.5982], ["O", 0.9132, 0.2373, 0.5226], ["O", 0.8699, 0.5051, 0.6561], ["Sc", 0.9819, 0.0979, 0.5487], ["O", 0.1654, 0.0007, 0.9128], ["O", 0.5793, 0.5094, 0.4833], ["O", 0.0788, 0.4608, 0.5581], ["O", 0.0549, 0.6315, 0.7009], ["O", 0.1152, 0.1663, 0.8767], ["O", 0.9748, 0.4606, 0.4881], ["O", 0.5915, 0.7733, 0.6033], ["Sc", 0.9428, 0.0026, 0.7457], ["Sc", 0.9786, 0.9777, 0.6383], ["O", 0.6959, 0.0178, 0.6192], ["Sc", 0.1614, 0.0805, 0.7048], ["Sc", 0.2065, 0.9262, 0.5959], ["O", 0.2024, 0.2596, 0.4961], ["O", 0.0267, 0.1586, 0.7357], ["Sc", 0.2151, 0.5908, 0.8383], ["O", 0.2543, 0.1787, 0.9301], ["B", 0.422, 0.6472, 0.5349], ["O", 0.4936, 0.2851, 0.9467], ["O", 0.5592, 0.9562, 0.76], ["O", 0.7488, 0.2707, 0.6557], ["O", 0.4515, 0.7506, 0.5187], ["O", 0.8818, 0.8564, 0.973], ["O", 0.7774, 0.5434, 0.7687], ["Sc", 0.4625, 0.2959, 0.6049], ["O", 0.013, 0.9243, 0.5782], ["O", 0.0683, 0.714, 0.9486], ["Sc", 0.0309, 0.0155, 0.8605], ["O", 0.3155, 0.1943, 0.603], ["O", 0.3719, 0.3904, 0.5642], ["O", 0.9883, 0.0068, 0.4979], ["O", 0.2299, 0.6739, 0.8941], ["O", 0.5068, 0.5969, 0.5572], ["Sc", 0.74, 0.4104, 0.6231], ["O", 0.406, 0.7476, 0.7409], ["O", 0.8929, 0.3503, 0.9792], ["O", 0.8618, 0.4114, 0.5805], ["O", 0.0619, 0.8476, 0.8644], ["B", 0.6588, 0.9914, 0.7449], ["O", 0.4636, 0.5577, 0.7378], ["O", 0.2192, 0.4306, 0.8832], ["O", 0.8784, 0.6488, 0.5931], ["O", 0.2474, 0.8201, 0.4842], ["O", 0.137, 0.6213, 0.4588], ["Sc", 0.2741, 0.3943, 0.6821], ["O", 0.0033, 0.985, 0.8035], ["Sc", 0.4992, 0.3736, 0.5212], ["O", 0.1921, 0.7797, 0.5672], ["O", 0.4094, 0.3812, 0.467], ["O", 0.6396, 0.0785, 0.4603], ["Sc", 0.0253, 0.7986, 0.8068], ["O", 0.3304, 0.6183, 0.6165], ["O", 0.6926, 0.6775, 0.4922], ["Sc", 0.5415, 0.4847, 0.6898], ["Sc", 0.0815, 0.3449, 0.8619], ["B", 0.4396, 0.6581, 0.7168], ["B", 0.6524, 0.5573, 0.85], ["Sc", 0.0053, 0.4523, 0.618], ["Sc", 0.8994, 0.2331, 0.6832], ["Sc", 0.4668, 0.6439, 0.7906], ["O", 0.5692, 0.9131, 0.6751], ["Sc", 0.4141, 0.6238, 0.9002], ["O", 0.3142, 0.6016, 0.5307], ["O", 0.5872, 0.6077, 0.8784], ["Sc", 0.1514, 0.2306, 0.6233], ["O", 0.0496, 0.5446, 0.8564], ["O", 0.1542, 0.6919, 0.793], ["O", 0.1381, 0.0567, 0.639], ["O", 0.8751, 0.06, 0.6816], ["O", 0.1902, 0.4029, 0.6303], ["O", 0.2157, 0.4955, 0.956], ["Sc", 0.6175, 0.2166, 0.6878], ["O", 0.887, 0.7047, 0.8102], ["O", 0.6421, 0.4196, 0.9323], ["O", 0.7593, 0.9254, 0.745], ["O", 0.8787, 0.8544, 0.4588], ["O", 0.1864, 0.3801, 0.74], ["Sc", 0.0581, 0.3308, 0.519], ["O", 0.4327, 0.4012, 0.6545], ["O", 0.0078, 0.3949, 0.92], ["O", 0.9006, 0.3529, 0.724], ["O", 0.065, 0.1519, 0.9761], ["Sc", 0.2848, 0.1777, 0.5434], ["B", 0.7605, 0.0785, 0.5922], ["Sc", 0.0158, 0.3202, 0.7677], ["O", 0.1661, 0.3176, 0.806], ["O", 0.8625, 0.517, 0.9447], ["Sc", 0.1062, 0.5545, 0.9181], ["O", 0.4442, 0.4589, 0.9188], ["O", 0.8636, 0.8423, 0.6528], ["O", 0.6482, 0.2778, 0.4995], ["B", 0.9229, 0.4152, 0.9464], ["O", 0.6699, 0.0855, 0.7206], ["O", 0.4393, 0.0099, 0.4813], ["O", 0.3844, 0.6444, 0.8393]]}, "definitions": "The barrier for holes is the channel's valence edge less the insulator's, and that for electrons is the insulator's conduction edge less the channel's. By our own rule, the glass's valence edge passes over one filled level for every 20 anions, which in oxides usually puts it 0.2 to 0.7 eV under the highest, and with nitrogen can put it further. Its conduction edge passes over up to as many empty levels that are spread over fewer than ten atoms.", "run_times": ["r²SCAN and HSE06 on the channel's crystal in our DFT code (8 atoms): 279 s on 16 vCPUs (AMD EPYC).", "melt, quench and vibrations of the glass with PET-MAD, 6 runs (110 atoms): 2,205 to 3,128 s each on 4 vCPUs (AMD EPYC).", "r²SCAN relaxation of the glass in our DFT code, 6 runs (110 atoms): 104 to 653 s each on 16 vCPUs (AMD EPYC, Intel Xeon).", "levels of the glass in our DFT code, once with HSE06 and twice with dielectric-dependent PBE0, 6 runs (110 atoms): 317 to 787 s each on 16 vCPUs (AMD EPYC, Intel Xeon).", "melt and quench of the insulator on the channel with PET-MAD, 10 runs (250 atoms): 962 to 1,588 s each on 16 vCPUs (AMD EPYC).", "r²SCAN relaxation of the stack in our DFT code, 10 runs (250 atoms): 298 to 960 s each on 16 vCPUs (AMD EPYC, Intel Xeon)."]}